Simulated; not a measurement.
{"formula": "VPd9Sn2", "space_group": "P4/mmm", "property": "magnetic ground state among collinear orders", "method": {"name": "r²SCAN", "program": "dft", "known_error": "On metals of V to Ni other than oxides and halides in our tests, it told rightly whether a magnet has a net moment or is an antiferromagnet in 82 of 96, made strong magnets' net moments 14% too large on average, and gave moments to 13 of 22 that have no magnetic order. Its competing phases and elements may have used any of our builds. Put on one zero, their energies agreed within 0.13 meV per atom in nine of ten, but about one magnetic run in fifty ended in another state."}, "notes": ["The moments are spins alone, and a site's is that within a sphere whose radius is about 0.4 of its atom's shortest bond.", "The values with spin–orbit coupling rest on a further run, with no atom moved and the spins started along c. All the others leave it out.", "Plain r²SCAN's moments in the antiferromagnetic metals that we tested were about right where the measured ones are large, but 1 to 2 μB too high where those are about 2 μB or less. Plain r²SCAN also gives moments, small or large, to many metals that have no magnetic order."], "caution": "Some of these results are doubtful; see the notes after them.", "values": {"magnetic_order": "antiferromagnetic", "kind_of_order_is_decided_in_this_method": true, "net_moment_μB_per_formula_unit": 0.0, "site_moments_μB": {"V": [1.7, -1.7]}, "with_spin_orbit": {"sizes_of_spin_moments_μB": {"V": 1.69}}, "without_it_on_the_same_k_points": {"sizes_of_spin_moments_μB": {"V": 1.7}}, "list_of_orders": [{"order": "the ground state's order (spins opposed in all of the V–V pairs at 3.97 Å and none at 11.86 Å)", "energy_meV_per_magnetic_atom": -14.6}, {"order": "spins opposed in all of the V–V pairs at 3.97 Å and all at 11.86 Å", "energy_meV_per_magnetic_atom": -11.7}, {"order": "parallel spins", "energy_meV_per_magnetic_atom": 0}, {"order": "spins opposed in none of the V–V pairs at 3.97 Å and all at 11.86 Å", "energy_meV_per_magnetic_atom": 0.3}]}, "structure": {"cell": {"a": 3.966, "c": 11.858}, "sites": [["V", "1a", 0, 0, 0], ["Pd", "1c", 0.5, 0.5, 0], ["Pd", "2e", 0, 0.5, 0.5], ["Pd", "2h", 0.5, 0.5, 0.3302], ["Pd", "4i", 0, 0.5, 0.1588], ["Sn", "2g", 0, 0, 0.3298]], "relaxed_in": "r²SCAN", "starting_structure": "a calculated one from the Alexandria database"}, "ground_state": {"method": "r²SCAN", "program": "dft", "energy_above_hull_meV_per_atom": 3}, "notes_on_the_results": {"notes": ["By their coarse meshes of k-points, the list's energies can be several meV off.", "Spins are opposed in all of the V–V pairs at 3.97 Å and in none at 5.61 Å. The spins form alternating (110) layers, 2.8 Å apart.", "This is the lowest state found from seven collinear starts. The list's distances and energies, per V, are from rougher runs with fewer k-points, on the structure relaxed from parallel spins. With the full k-points, and relaxed only where that promised a gain, this state lies 13.7 meV per V below parallel spins. Relaxing this order promised next to no gain, so its structure is the one to which the parallel start relaxed. The list leaves out further states, from +61 up."]}}